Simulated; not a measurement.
{"formula": "Sr3NiIr2O9", "space_group": "P-3m1", "property": "magnetocrystalline anisotropy and orbital moments", "method": {"name": "r²SCAN with spin–orbit coupling, by second variation with a local stand-in for r²SCAN's exchange–correlation kernel in the spins' response", "program": "dft", "known_error": "On 20 ferromagnetic metals in our tests, given their measured structures and orders, it had the measured easy direction for 15 and the anisotropy constant within a factor of two for 10, but another order can reverse its sign."}, "notes": ["The finest k-mesh has 2,304 points, with 108 empty bands and a smearing of 0.1 eV.", "An element's sites are numbered as they come in the structure.", "The remaining notes are on the crystal's structure and ground state.", "The magnetic orders were compared without spin–orbit coupling, which is strong on Ir, and can change which is lowest.", "r²SCAN+U can choose the wrong magnetic order, or give one to a crystal that really has none."], "caution": "The crystal's structure or ground state is in some doubt; see the notes after the results.", "values": {"anisotropy_constant_MJ_per_m3": null}, "structure": {"cell": {"a": 5.575, "c": 6.844}, "sites": [["Sr", "1a", 0, 0, 0], ["Sr", "2d", "1/3", "2/3", 0.347], ["Ni", "1b", 0, 0, 0.5], ["Ir", "2d", "1/3", "2/3", 0.833], ["O", "3e", 0.5, 0, 0], ["O", "6i", 0.1704, 0.8296, 0.6721]], "relaxed_in": "r²SCAN+U (U = 2.4 eV on Ni)", "starting_structure": "a calculated one from the Alexandria database"}, "ground_state": {"method": "r²SCAN+U", "program": "dft", "energy_above_hull_meV_per_atom": 25, "magnetic_order": "ferromagnetic"}, "notes_on_the_results": {"notes": ["None of the figures below is given as a value, since it is an oxide or a halide that comes out as a metal, which is often false and then spoils the anisotropy.", "Spin–orbit coupling is added to the collinear state by second variation. In r²SCAN the spin moments within atomic spheres are Ni 1.68, Ir 0.87, O1 0.22, O2 0.16 μB. This calculation leaves out the U, so its moments and gap differ from the ground state's. The net spin moment gives μ₀M = 0.38 T. The magnetic atoms are taken to be those of Ni and Ir.", "The easy axis comes out as c. Spins at right angles to it, along a, cost 1.49 meV per magnetic atom more, so K = 3.89 MJ/m³, to within about 0.09 from the k-points and their smearing.", "Orbital moments within atomic spheres, in second variation, with the spins along c and then along a, and positive where parallel to the atom's spin: Ni 0.068 and 0.070; Ir 0.100 and 0.085; O1 0.014 and 0.014; O2 0.013 and 0.012 μB.", "The remaining notes are on the crystal's structure and ground state.", "The Ir ions lie on a symmetry axis and, by a rough count from the net moment, may have their d level partly filled, and no run started from a Jahn–Teller distortion that alternates from ion to ion. So r²SCAN+U could have missed a gap that needs such a distortion, or an order of the orbitals or charges.", "The crystal comes out as a metal with its U, which suits insulators: a U favours moments, and an order of charges or orbitals that would open a gap can be missed."]}, "run_times": {"this_property": ["r²SCAN single point with force-theorem magnetic anisotropy, 2 runs (15 atoms, 288 k-points, spin-polarised): 43 s and 1.8 min (2,304-point k-mesh for the non-self-consistent bands) on 16 vCPUs (AMD EPYC).", "pymatgen, Ewald sums of magnetic dipoles: 1 s on 4 vCPUs (AMD EPYC).", "Together these used 40 vCPU-minutes."]}}